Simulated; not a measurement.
{"formula": "Zr6RuAs2", "space_group": "P-62m", "property": "relaxed structure and formation energy", "method": {"name": "r²SCAN", "program": "dft", "known_error": "On compounds other than oxides and halides in our tests, it missed measured formation enthalpies by 0.06 eV per atom and volumes by 1.6% on average. Its competing phases and elements may have used any of our builds. Put on one zero, their energies agreed within 0.13 meV per atom in nine of ten, but about one magnetic run in fifty ended in another state."}, "notes": ["A learned potential took the relaxation's first steps, and DFT finished it. No distortion of lower symmetry was looked for, except any that an order of spins or orbitals brings, so the crystal may be unstable against one.", "The hull is built from a list of measured and predicted phases of these elements, in the same method. Most of those were relaxed by a learned potential and then loosely by DFT, which in a few left the potential's cell as it was.", "In our tests the cohesive energies of 22 transition metals missed by 0.4 eV per atom on average, and a compound carries its elements' errors in proportion.", "The states at the Fermi level are averaged over about 0.1 eV.", "A label such as Zr1 counts that element's sites, in the structure's order.", "Our list of phases has no other structure of this formula, so none was compared."], "values": {"formation_energy_eV_per_atom": -0.818, "energy_above_hull_meV_per_atom": 62, "cohesive_energy_eV_per_atom": 5.95, "band_gap_eV": 0.0, "states_at_fermi_level_per_eV_per_atom": 1.07, "unenhanced_sommerfeld_coefficient_mJ_per_K2_per_mol_of_atoms": 2.53, "density_g_per_cm3": 7.4, "volume_Å3_per_atom": 19.9, "magnetic_order": "none", "dimensions_of_bonding": 3, "is_polar": false, "nearest_neighbours_Å": {"Zr–Ru": 2.64, "Zr–As": 2.88}, "neighbours": {"Zr1": "4 As at 2.91 Å, 8 Zr (2 at 3.09, 4 at 3.28 and 2 at 3.59 Å) and 1 Ru at 3.15 Å", "Zr2": "2 Ru at 2.64 Å, 2 As at 2.88 Å and 10 Zr at 3.09 to 3.59 Å", "Ru": "9 Zr (6 at 2.64 and 3 at 3.15 Å)", "As": "9 Zr (3 at 2.88 and 6 at 2.91 Å)"}, "shortest_distances_of_other_pairs_Å": {"Ru–Ru": 3.59}, "lowest_mixture_of_other_formulas": [{"formula": "Zr3As", "space_group": "P4_2/n", "share_of_atoms": 0.533, "formation_energy_eV_per_atom": -0.834, "structure_is_from": "the Materials Project"}, {"formula": "Zr7As4", "space_group": "C2/m", "share_of_atoms": 0.244, "formation_energy_eV_per_atom": -1.126, "structure_is_from": "the Materials Project"}, {"formula": "ZrRu", "space_group": "Pm-3m", "share_of_atoms": 0.222, "formation_energy_eV_per_atom": -0.72, "structure_is_from": "the Materials Project"}], "energy_above_that_mixture_meV_per_atom": 62}, "structure": {"cell": {"a": 7.593, "c": 3.587}, "sites": [["Zr", "3f", 0.4145, 0, 0], ["Zr", "3g", 0.7454, 0, 0.5], ["Ru", "1a", 0, 0, 0], ["As", "2d", "1/3", "2/3", 0.5]], "relaxed_in": "r²SCAN", "before_relaxation": {"source": "a calculated one from the Open Quantum Materials Database", "space_group": "P-62m", "cell": {"a": 7.622, "c": 3.585}, "sites": [["Zr", "3f", 0.4138, 0, 0], ["Zr", "3g", 0.7436, 0, 0.5], ["Ru", "1a", 0, 0, 0], ["As", "2d", "1/3", "2/3", 0.5]]}}, "notes_on_the_results": {"notes": ["Through its 4 As, Zr1 shares edges with 8 Zr, and corners with 16 Zr (Zr–As–Zr 69 to 142°). Through its 2 As, Zr2 shares edges with 2 Zr, and corners with 12 Zr (Zr–As–Zr 69 to 142°). That count leaves out Ru.", "The formation energy is relative to ω-Zr (lower in r²SCAN than its usual form), hcp Ru and black As (not its usual form).", "No lower state came from starting with parallel or opposed spins. The first, coarse run had moments, which died in the relaxation."]}, "run_times": {"relaxation_and_ground_state": ["The learned potential PET-MAD, first guess at the structure, which DFT may not use (9 atoms): 17 s on 4 vCPUs (AMD EPYC).", "r²SCAN single point, 15 runs (9 atoms): from 14 s (360 k-points, light settings) to 39 s (250 k-points, spin-polarised, light settings) on 4 vCPUs, summing to 6.5 min.", "r²SCAN single point, 3 runs (18 atoms, spin-polarised, light settings): from 13 s (5×5×5 k-mesh) to 34 s (180 k-points) on 16 vCPUs (AMD EPYC), summing to 66 s.", "r²SCAN relaxation, 2 runs (9 atoms, 5 steps): 15 s (686 k-points) and 19 s (250 k-points, spin-polarised) on 16 vCPUs (AMD EPYC).", "r²SCAN single point with band energies (9 atoms, 297 k-points, bands at 132 k-points): 11 s on 16 vCPUs (AMD EPYC).", "Together these used 57 vCPU-minutes."]}}